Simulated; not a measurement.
{"formula": "Ag3Zn13", "space_group": "Amm2", "property": "relaxed structure and formation energy", "method": {"name": "r²SCAN", "program": "dft", "known_error": "On alloys and other crystals with few anions or none in our tests, it missed measured formation enthalpies by 0.05 eV per atom and volumes by 1.5% on average. Its competing phases and elements may have used any of our builds. Put on one zero, their energies agreed within 0.13 meV per atom in nine of ten, but about one magnetic run in fifty ended in another state."}, "notes": ["The hull is built from a list of measured and predicted phases of these elements, in the same method. Most of those were relaxed by a learned potential and then loosely by DFT, which in a few left the potential's cell as it was.", "In our tests the cohesive energies of 22 transition metals missed by 0.4 eV per atom on average, and a compound carries its elements' errors in proportion.", "The states at the Fermi level are averaged over about 0.1 eV.", "A label such as Ag1 counts that element's sites, in the structure's order.", "The formation energy is relative to fcc Ag and hcp Zn.", "Our list of phases has no other structure of this formula, so none was compared."], "structure": {"cell": {"a": 7.656, "b": 7.848, "c": 7.852}, "sites": [["Ag", "2a", 0, 0, 0], ["Ag", "4c", 0.2566, 0, 0.2629], ["Zn", "2a", 0, 0, 0.5112], ["Zn", "2b", 0.5, 0, 0.5159], ["Zn", "2b", 0.5, 0, 1.0048], ["Zn", "4c", 0.2526, 0, 0.7564], ["Zn", "4d", 0, 0.2498, 0.2554], ["Zn", "4e", 0.5, 0.2446, 0.7607], ["Zn", "8f", 0.2535, 0.2497, 0.5101]], "relaxed_in": "r²SCAN", "before_relaxation": {"source": "a calculated one from the Alexandria database", "space_group": "Amm2", "cell": {"a": 7.1, "b": 8.361, "c": 8.374}, "sites": [["Ag", "2a", 0, 0, 0], ["Ag", "4c", 0.2805, 0, 0.2494], ["Zn", "2a", 0, 0, 0.481], ["Zn", "2b", 0.5, 0, 0.5168], ["Zn", "2b", 0.5, 0, 0.9796], ["Zn", "4c", 0.229, 0, 0.7414], ["Zn", "4d", 0, 0.2363, 0.2501], ["Zn", "4e", 0.5, 0.2309, 0.7503], ["Zn", "8f", 0.2512, 0.2488, 0.5003]]}}, "values": {"formation_energy_eV_per_atom": 0.014, "energy_above_hull_meV_per_atom": 48, "cohesive_energy_eV_per_atom": 1.72, "band_gap_eV": 0.0, "states_at_fermi_level_per_eV_per_atom": 0.3, "unenhanced_sommerfeld_coefficient_mJ_per_K2_per_mol_of_atoms": 0.71, "density_g_per_cm3": 8.26, "volume_Å3_per_atom": 14.74, "magnetic_order": "none", "dimensions_of_bonding": 3, "is_polar": true, "nearest_neighbours_Å": {"Zn–Zn": 2.67, "Ag–Zn": 2.72}, "neighbours": {"Ag1": "10 Zn at 2.72 to 2.80 Å and 2 Ag at 2.85 Å [cuboctahedron]", "Ag2": "11 Zn at 2.72 to 2.79 Å and 1 Ag at 2.85 Å [cuboctahedron]", "Zn1, Zn3 and Zn6": "10 Zn at 2.70 to 2.84 Å and 2 Ag at 2.74 to 2.77 Å [cuboctahedron]", "Zn2": "10 Zn (2 at 2.67, 6 at 2.72 and 2 at 2.83 Å) and 2 Ag at 2.72 Å [cuboctahedron]", "Zn4": "11 Zn at 2.67 to 2.80 Å and 1 Ag at 2.72 Å [cuboctahedron]", "Zn5": "8 Zn at 2.73 to 2.81 Å and 4 Ag (1 at 2.75, 2 at 2.78 and 1 at 2.80 Å) [cuboctahedron]", "Zn7": "9 Zn at 2.72 to 2.80 Å and 3 Ag (2 at 2.76 and 1 at 2.79 Å) [cuboctahedron]"}, "lowest_mixture_of_other_formulas": [{"formula": "AgZn5", "space_group": "P-62m", "share_of_atoms": 0.875, "formation_energy_eV_per_atom": -0.032, "structure_is_from": "OQMD"}, {"formula": "AgZn2", "space_group": "Fd-3m", "share_of_atoms": 0.125, "formation_energy_eV_per_atom": -0.048, "structure_is_by_analogy": true}], "energy_above_that_mixture_meV_per_atom": 48}, "notes_on_the_results": {"notes": ["DFT reaches this structure both by itself and after a learned potential has taken the relaxation's first steps. No distortion of lower symmetry was looked for, except any that an order of spins or orbitals brings, so the crystal may be unstable against one.", "No lower state came from starting with parallel spins."]}, "run_times": {"relaxation_and_ground_state": ["The learned potential PET-MAD, first guess at the structure, which DFT may not use (16 atoms): 17 s on 4 vCPUs (AMD EPYC).", "r²SCAN single point, 3 runs (16 atoms): from 18 s (36 k-points, spin-polarised) to 22 s (150 k-points, light settings) on 4 vCPUs (AMD EPYC), summing to 58 s.", "r²SCAN single point, 3 runs (16 atoms): from 11 s (150 k-points, spin-polarised, light settings) to 19 s (392 k-points) on 16 vCPUs, summing to 43 s.", "r²SCAN relaxation, 4 runs (16 atoms): from 8 s (72 k-points, 2 steps) to 41 s (392 k-points, 8 steps) on 16 vCPUs (AMD EPYC), summing to 1.7 min.", "r²SCAN single point with band energies (16 atoms, 192 k-points, bands at 154 k-points): 29 s on 16 vCPUs (AMD EPYC).", "Together these used 51 vCPU-minutes."]}}